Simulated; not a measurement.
{"material": "amorphous SiO₂/largely crystalline HfO₂ with an oxide layer of 75% Pr and 25% P", "family": "dipole layers between amorphous silica and largely crystalline hafnia", "design": {"dopant": "Pr", "codopant": "P", "share": 25}, "added_cations_1e14_per_cm2": {"P": 1.81, "Pr": 5.44}, "method": "Learned potentials made this structure. NEP89 quenched the two films, and PET-MAD relaxed them, and then, with every mass set to 25 u, melted the middle of the stack at 5000 K, held it at 3200 K for 4.5 ps, cooled it to 1400 K in 9 ps and then to 100 K, and relaxed it. r²SCAN in our DFT code at 500 eV (PAW, Γ point, dipole correction) then relaxed it for up to 12 steps, towards 0.12 eV/Å. Atoms tagged 0 stayed where the potentials put them, and those tagged 2 moved as one body. The undoped stacks' and crystalline oxides' values were calculated beforehand in our DFT code, with the same PAW files. A threshold shift is the vacuum step of a blank, which is the same stack with a layer of HfO₂, less this stack's. The learned potential is poor for open 4f shells, so it melted La in place of Pr, and only the DFT relaxation tells the two apart. There Pr is trivalent, with its 4f electrons held in the core, so their levels are left out of the gap. In trials with P alone, no chain of bonds joined the silica to the hafnia in 3 of 16 cells. The shift of such a cell is that of two separate faces with the oxide between them, and not of a bonded gate stack.", "check_against_measurements": "This method missed its check: for six elements, differences between mean shifts were 0.32 V off, where 0.25 was allowed and predicting no change gives 0.44. That supports a large change's direction, and not its size. The other quantities are unchecked. No measured shift was compared for P. No measured shift was compared for Pr.", "limits": "There is no silicon channel, gate metal or fixed charge, and the layer was put at the interface by hand. The potentials have no explicit long-range electrostatics. PET-MAD's energies favour large dipoles more than r²SCAN's do, so it probably exaggerates differences between layers. The slab's free faces can set its gap. The melt's height is fixed by an assumed volume for each oxide, which the added thickness mostly repeats.", "note": "This is one small glass. Its step scatters from glass to glass by 0.6 to 1.2 V, depending on the layer, so only the mean of many is a prediction. A state's shares are as our DFT code divides it among the atoms, and another division would give other shares.", "caution": "Some of these results are doubtful; see the notes after them.", "zero_of_the_shifts": "The blank only adds HfO₂ to HfO₂, which should shift nothing, yet its vacuum step lies 0.26 ± 0.05 V from that of the stack with no layer, for an unknown cause. So the zero of these shifts is unsure by about that much, and those from the blank were mostly more negative than the measured ones.", "threshold_shift_of_all_cells_V": {"mean": -0.484, "standard_error": 0.085, "cells": 127, "mean_from_the_stack_with_no_layer": -0.223}, "r2SCAN": {"vacuum_step_hafnia_less_silica_eV": -2.049, "slab_gap_eV": 4.037, "highest_filled_state_shares": {"O": 0.94, "Si": 0.0, "Hf": 0.03, "Pr": 0.02, "P": 0.0}, "lowest_empty_state_shares": {"O": 0.39, "Si": 0.0, "Hf": 0.61, "Pr": 0.0, "P": 0.0}, "threshold_shift_V": 0.404, "largest_force_left_eV_per_angstrom": 0.116, "dopants": {"P": {"effective_coordination_number": 3.98, "oxygen_bond_angstrom": 1.541, "share_of_its_oxygens_on_Si": 0.12, "share_of_its_oxygens_on_Hf": 0.5}, "Pr": {"effective_coordination_number": 5.65, "oxygen_bond_angstrom": 2.401, "share_of_its_oxygens_on_Si": 0.41, "share_of_its_oxygens_on_Hf": 0.56}}, "Si_O_Si_bridges": 42, "oxygens_on_one_Si": 12, "O_O_bonds": 0}, "structure_from_the_learned_potentials": {"cell_angstrom": [10.5, 10.5, 30.0], "elements": "O O O O O O Si Si Si O O O Si O Si Si Si Si O O O O O Si O O O Si O O Si O O O Si O O O Si O O Si O O O O O Si Si O Si O O O O O Si O O Si O Si O Si Si Si O O Si O O O O Hf Hf O Hf Hf O O Hf O O O Hf O O O O O O O Hf O Hf O O O O O Hf Hf O O O Hf Hf Hf O Hf O Hf O O O Hf O Hf O O O O O Hf O O O O O Hf O O Hf O Hf O O O Hf O O Hf Hf O O O O O O O O Pr Pr O Pr O O P O Pr Pr O P O Pr O", "tags": "1100110000001101000110000111010110110110110000010000101110000101010101111222211212222121212221212122212221121111211212122121111222121111111122121111111111111111111111", "positions_angstrom": [[8.77, 6.493, 12.808], [3.054, 5.402, 10.856], [2.245, 6.961, 6.129], [9.739, 0.756, 5.342], [1.526, 1.032, 11.202], [5.693, 10.487, 10.844], [4.377, 3.445, 6.91], [8.325, 4.834, 6.691], [2.793, 5.748, 7.057], [3.972, 4.904, 6.278], [1.731, 2.239, 8.98], [9.006, 8.667, 5.67], [9.401, 1.016, 15.764], [4.72, 8.531, 13.242], [6.05, 4.673, 8.918], [6.747, 0.417, 12.012], [5.438, 9.182, 6.747], [8.047, 7.608, 6.467], [8.058, 1.578, 7.113], [3.632, 2.547, 10.914], [3.997, 7.785, 10.699], [2.16, 9.079, 7.88], [0.265, 2.458, 6.919], [9.608, 6.411, 8.702], [4.755, 3.789, 8.471], [6.931, 3.909, 10.035], [2.611, 6.987, 12.842], [1.162, 9.985, 11.511], [3.973, 8.956, 6.071], [8.866, 4.05, 11.812], [6.451, 1.424, 6.991], [7.342, 1.879, 11.627], [2.443, 4.365, 13.325], [10.213, 9.863, 7.549], [9.476, 5.564, 11.738], [0.59, 5.482, 11.926], [1.187, 9.284, 5.472], [5.481, 5.983, 9.659], [6.377, 1.176, 14.957], [9.506, 5.06, 7.803], [9.294, 6.118, 10.226], [2.153, 5.534, 12.23], [5.422, 9.258, 8.39], [1.712, 4.614, 7.529], [3.032, 2.526, 6.797], [6.487, 8.022, 6.34], [5.645, 2.652, 6.279], [3.932, 6.386, 9.87], [9.346, 2.083, 6.253], [3.34, 6.514, 8.37], [2.411, 8.58, 6.344], [6.914, 4.845, 7.538], [10.445, 2.122, 15.224], [8.411, 7.38, 8.076], [0.691, 9.352, 10.078], [5.733, 0.445, 16.274], [2.648, 1.583, 10.131], [0.404, 7.352, 8.473], [8.251, 6.157, 5.754], [1.647, 2.975, 7.551], [6.047, 0.08, 6.187], [3.52, 8.166, 12.182], [5.942, 1.275, 8.524], [7.353, 3.506, 11.552], [10.173, 9.781, 5.928], [5.144, 0.09, 9.321], [8.738, 3.546, 5.769], [3.556, 0.404, 9.441], [0.667, 8.96, 8.493], [5.861, 0.72, 13.438], [2.65, 9.506, 12.116], [7.985, 1.145, 14.944], [4.159, 8.578, 15.721], [2.056, 4.449, 23.125], [9.053, 4.442, 23.131], [0.304, 0.307, 22.834], [0.31, 7.032, 24.227], [7.23, 8.511, 20.491], [0.591, 1.082, 19.692], [7.307, 5.558, 22.847], [9.297, 5.473, 19.266], [7.307, 0.309, 22.84], [5.559, 5.888, 24.658], [0.289, 3.029, 22.643], [3.806, 1.779, 24.226], [5.776, 2.014, 19.919], [2.054, 0.639, 24.644], [0.052, 3.906, 18.873], [5.553, 3.077, 24.611], [2.041, 3.777, 20.884], [2.064, 8.332, 24.59], [3.823, 8.281, 22.638], [0.301, 1.78, 24.226], [9.059, 9.586, 20.971], [3.814, 7.034, 24.226], [8.768, 7.215, 20.105], [9.06, 8.329, 24.604], [5.881, 7.069, 20.295], [2.06, 5.892, 24.65], [2.048, 3.079, 24.593], [5.56, 9.694, 23.122], [9.193, 0.247, 19.075], [9.056, 0.634, 24.651], [3.809, 0.309, 22.832], [5.564, 8.33, 24.601], [0.197, 2.852, 20.52], [7.201, 3.185, 20.508], [5.559, 4.443, 23.134], [5.526, 4.314, 21.056], [5.505, 5.64, 18.677], [2.863, 1.977, 14.68], [5.639, 9.15, 17.374], [5.551, 0.634, 24.649], [9.97, 10.045, 15.445], [0.637, 6.362, 20.008], [7.304, 1.78, 24.233], [4.112, 9.35, 18.708], [9.055, 9.693, 23.124], [8.732, 1.848, 20.215], [9.062, 5.887, 24.655], [3.814, 3.03, 22.645], [3.184, 1.56, 19.246], [3.811, 5.556, 22.842], [1.442, 3.389, 14.951], [4.048, 4.08, 18.865], [5.532, 9.513, 21.057], [3.652, 6.65, 19.22], [9.047, 3.077, 24.609], [7.302, 3.027, 22.648], [2.058, 9.698, 23.118], [2.177, 0.137, 16.969], [0.306, 5.555, 22.841], [2.132, 10.434, 18.879], [5.584, 4.627, 16.913], [4.01, 2.917, 20.481], [7.317, 9.609, 18.73], [7.398, 4.698, 19.067], [9.09, 1.149, 17.344], [4.077, 8.176, 20.436], [0.197, 9.277, 18.822], [0.304, 8.28, 22.641], [7.312, 7.034, 24.233], [0.158, 8.181, 20.494], [7.313, 8.278, 22.643], [2.134, 9.108, 20.733], [6.353, 4.073, 12.702], [10.198, 6.158, 17.472], [6.51, 8.603, 15.067], [5.797, 2.689, 15.085], [0.143, 5.017, 15.277], [2.355, 3.83, 16.598], [8.828, 8.556, 13.821], [4.301, 2.792, 12.958], [7.789, 9.786, 12.295], [1.703, 9.714, 14.996], [0.258, 9.652, 12.782], [0.463, 7.509, 15.445], [5.153, 8.005, 14.674], [8.635, 6.508, 15.587], [6.824, 4.969, 15.029], [1.996, 5.232, 18.456], [9.134, 4.303, 21.019], [10.123, 6.319, 15.914], [5.173, 6.494, 14.562], [4.222, 2.501, 16.978], [6.008, 7.266, 17.589]]}, "structure_after_r2SCAN": {"cell_angstrom": [10.5, 10.5, 30.0], "elements": "O O O O O O Si Si Si O O O Si O Si Si Si Si O O O O O Si O O O Si O O Si O O O Si O O O Si O O Si O O O O O Si Si O Si O O O O O Si O O Si O Si O Si Si Si O O Si O O O O Hf Hf O Hf Hf O O Hf O O O Hf O O O O O O O Hf O Hf O O O O O Hf Hf O O O Hf Hf Hf O Hf O Hf O O O Hf O Hf O O O O O Hf O O O O O Hf O O Hf O Hf O O O Hf O O Hf Hf O O O O O O O O Pr Pr O Pr O O P O Pr Pr O P O Pr O", "tags": "1100110000001101000110000111010110110110110000010000101110000101010101111222211212222121212221212122212221121111211212122121111222121111111122121111111111111111111111", "positions_angstrom": [[8.744, 6.318, 12.838], [3.12, 5.442, 10.825], [2.245, 6.961, 6.129], [9.739, 0.756, 5.342], [1.555, 1.062, 11.199], [5.719, 10.486, 10.8], [4.377, 3.445, 6.91], [8.325, 4.834, 6.691], [2.793, 5.748, 7.057], [3.972, 4.904, 6.278], [1.731, 2.239, 8.98], [9.006, 8.667, 5.67], [9.688, 0.886, 15.486], [4.889, 8.594, 13.041], [6.05, 4.673, 8.918], [6.885, 0.382, 11.859], [5.438, 9.182, 6.747], [8.047, 7.608, 6.467], [8.058, 1.578, 7.113], [3.691, 2.556, 10.847], [4.013, 7.862, 10.574], [2.16, 9.079, 7.88], [0.265, 2.458, 6.919], [9.608, 6.411, 8.702], [4.755, 3.789, 8.471], [7.028, 3.884, 9.926], [2.753, 7.054, 12.798], [1.208, 10.016, 11.477], [3.973, 8.956, 6.071], [9.09, 3.967, 11.639], [6.451, 1.424, 6.991], [7.54, 1.814, 11.426], [2.602, 4.402, 13.222], [10.213, 9.863, 7.549], [9.562, 5.533, 11.712], [0.673, 5.61, 11.935], [1.187, 9.284, 5.472], [5.52, 5.984, 9.676], [6.687, 1.222, 14.731], [9.506, 5.06, 7.803], [9.324, 6.17, 10.243], [2.246, 5.602, 12.198], [5.422, 9.258, 8.39], [1.712, 4.614, 7.529], [3.032, 2.526, 6.797], [6.487, 8.022, 6.34], [5.645, 2.652, 6.279], [3.974, 6.42, 9.832], [9.346, 2.083, 6.253], [3.34, 6.514, 8.37], [2.411, 8.58, 6.344], [6.914, 4.845, 7.538], [10.826, 1.837, 14.85], [8.411, 7.38, 8.076], [0.716, 9.365, 10.071], [5.99, 0.521, 16.029], [2.674, 1.597, 10.115], [0.404, 7.352, 8.473], [8.251, 6.157, 5.754], [1.647, 2.975, 7.551], [6.047, 0.08, 6.187], [3.623, 8.231, 12.074], [5.942, 1.275, 8.524], [7.571, 3.435, 11.379], [10.173, 9.781, 5.928], [5.137, 0.091, 9.3], [8.738, 3.546, 5.769], [3.549, 0.388, 9.435], [0.667, 8.96, 8.493], [6.041, 0.792, 13.268], [2.702, 9.539, 12.105], [8.28, 0.986, 14.63], [4.329, 8.492, 15.494], [2.367, 4.476, 22.737], [9.364, 4.47, 22.743], [0.615, 0.335, 22.446], [0.621, 7.06, 23.839], [7.529, 8.531, 20.099], [0.906, 1.112, 19.31], [7.618, 5.585, 22.459], [9.603, 5.504, 18.878], [7.618, 0.336, 22.452], [5.87, 5.916, 24.27], [0.6, 3.056, 22.255], [4.117, 1.807, 23.838], [6.111, 2.045, 19.505], [2.365, 0.667, 24.256], [0.309, 3.898, 18.51], [5.864, 3.104, 24.223], [2.351, 3.803, 20.479], [2.376, 8.36, 24.202], [4.134, 8.309, 22.25], [0.612, 1.808, 23.838], [9.361, 9.606, 20.602], [4.125, 7.062, 23.838], [9.061, 7.269, 19.647], [9.371, 8.357, 24.216], [6.164, 7.096, 20.026], [2.371, 5.92, 24.262], [2.359, 3.106, 24.205], [5.871, 9.721, 22.734], [9.507, 0.272, 18.708], [9.367, 0.662, 24.263], [4.12, 0.336, 22.444], [5.875, 8.358, 24.213], [0.484, 2.858, 20.138], [7.526, 3.218, 20.11], [5.87, 4.471, 22.746], [5.855, 4.32, 20.687], [5.808, 5.69, 18.34], [3.309, 2.143, 14.554], [5.948, 9.212, 17.067], [5.862, 0.661, 24.261], [10.113, 9.834, 15.38], [0.898, 6.375, 19.708], [7.614, 1.808, 23.845], [4.389, 9.385, 18.359], [9.366, 9.721, 22.736], [9.052, 1.858, 19.886], [9.374, 5.914, 24.267], [4.125, 3.057, 22.257], [3.517, 1.592, 18.826], [4.122, 5.584, 22.454], [1.684, 3.303, 14.775], [4.381, 4.116, 18.56], [5.843, 9.563, 20.673], [3.965, 6.704, 18.855], [9.358, 3.105, 24.221], [7.613, 3.054, 22.26], [2.369, 9.725, 22.73], [2.39, 0.08, 16.603], [0.617, 5.582, 22.453], [2.449, 10.46, 18.491], [5.798, 4.76, 16.568], [4.348, 2.896, 20.101], [7.624, 9.678, 18.373], [7.71, 4.723, 18.675], [9.363, 1.255, 17.022], [4.381, 8.219, 20.07], [0.498, 9.301, 18.449], [0.615, 8.307, 22.253], [7.623, 7.061, 23.845], [0.456, 8.216, 20.114], [7.624, 8.306, 22.255], [2.427, 9.151, 20.386], [6.609, 4.062, 12.524], [10.697, 6.158, 17.143], [6.676, 8.634, 14.858], [6.269, 2.771, 14.89], [0.189, 4.838, 14.992], [2.524, 3.848, 16.406], [8.934, 8.526, 13.693], [4.556, 2.915, 12.799], [7.878, 9.703, 12.118], [1.828, 9.418, 14.763], [0.319, 9.634, 12.742], [0.666, 7.327, 14.948], [5.336, 7.998, 14.437], [8.86, 6.495, 15.54], [7.165, 5.035, 14.676], [2.318, 5.193, 18.266], [9.426, 4.349, 20.641], [10.368, 6.206, 15.62], [5.444, 6.508, 14.224], [4.549, 2.626, 16.651], [6.37, 7.354, 17.362]]}, "notes_on_the_results": {"known_limit": "Where our DFT code holds a lanthanide's 4f shell in the core, it uses pslibrary's PAW files with an added f projector. That projector was set by agreement with VASP, so a repeat in VASP isn't wholly independent. "}, "run_times": ["melt and quench of 2 cells with the learned potential PET-MAD, 64 runs (166 atoms): 2,110 to 5,185 s each on 4 vCPUs (AMD EPYC, Intel Xeon).", "r²SCAN relaxation in our DFT code, 127 runs (166 atoms): 153 to 1,042 s each on 16 vCPUs (AMD EPYC, Intel Xeon).", "HSE06 single point in our DFT code, 4 runs (166 atoms): 473 to 722 s each on 16 vCPUs (AMD EPYC)."]}